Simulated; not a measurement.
{"property": "core-level binding energies and their shifts (XPS)", "surface": "amorphous HfO₂ with 6.7 OH per nm²", "species": "iPrOH (isopropanol), adsorbed whole. Its O is bonded to 1 Hf of the surface.", "structure_from": "r²SCAN+rVV10 in our DFT code relaxed it, after a search with a learned potential. It's the lowest structure found in which the adsorbate stays whole, and its reactions, which may lead lower, weren't searched for. In that functional it lies at -1.25 eV from the clean slab and the free adsorbate.", "series": ["Core levels after adsorption of water and the alcohols, ROH, on amorphous HfO₂ with 6.7 OH per nm², changing the group R", "Core levels after adsorption of iPrOH on hydroxylated amorphous oxides, changing the oxide", "Core levels after adsorption of iPrOH on hydroxylated HfO₂, changing its form and face"], "slab": "The slab was cut from a glass that the learned potential PET-MAD-S 1.6 quenched from the melt, and that r²SCAN+rVV10 relaxed to zero stress. Its lower part is held, and carries three split water molecules. That potential placed the water, and annealed the slab, and r²SCAN+rVV10 then chose among several forms. Here its cell has 64 O, 28 Hf, 22 H and 3 C in all, on 1.19 nm², which makes 0.84 of the added species per nm². This is one patch of 1.2 nm² of one glass, whose sites differ from each other and from other patches'.", "definition": "A binding energy is the energy that takes one electron out of that atom's core shell, with the other electrons relaxed and the nuclei held, as in the main line of an X-ray photoelectron spectrum (XPS). It counts from the clean face's vacuum level, with the substrate's own lines held where they are on the clean face, as spectra are aligned in practice. A measured spectrum counts from the sample's Fermi level, and so lies several eV lower, so it's the distances between the lines here, the substrate's included, that compare with one. A shift is this line less the other, so that a positive one is a higher binding energy. Its initial-state part is the change in the depth of the shell's Kohn–Sham level without a hole, and its final-state part is the rest, which is negative where the hole is better screened. Satellites, multiplets and vibrations are left out.", "method": "Plane-wave PAW DFT in VASP 6.6.1, in r²SCAN, HSE06 and PBEsol, all on that one structure, with a cutoff of 450 eV, real-space projectors, Gaussian smearing of 0.05 eV, the Γ point, and the Coulomb kernel cut off across the vacuum. The PAW files are O, Hf_sv_GW, H and C. Each energy is the difference of two self-consistent total energies, with and without the hole (ΔSCF). The hole is spherical and has no spin, and the rest of the core is frozen. The runs have no spin. The electron leaves the slab. Our own classical correction turns the thin slab, with a hole in every cell, into a thick solid with one hole. It treats the hole as a charge in a layered dielectric (after Komsa and Pasquarello, Phys. Rev. Lett. 110, 095505, 2013), whose permittivity is the slab's own answer to a field in r²SCAN. With a hole the bands' fillings are held, with few or no empty bands, so VASP's warnings of too few bands and of their order are expected. The energy is minimised until a step gains under 3 meV, or for at most 16 steps (twice, if those still gain over 30), in PBEsol from the ground state's orbitals, and then in each other functional from the last one's. That aims at the state which grows out of the ground state, though where the hole pulls an empty level down, electrons can drift into it. Charges are Bader's, from critic2, and count the hole's own. They're only a rough guide to a shift, since a hole makes its atom's basin swell, and the border between two atoms of one element moves easily. So a species' gain of Bader electrons overstates what the hole draws from the slab, most of all where its atom is bonded to the surface. A bond here is a distance within about 0.4 Å of the sum of two covalent radii.", "scale": "The calculation gives only differences, so each functional is made to match one measured line of each element, which no shift depends on: O 1s at 539.9 eV in H2O gas (as given by Ozaki et al., 2016); C 1s at 290.84 eV in CH4 gas (as given by Wang and Chong, 2025); Hf 4f7/2 at 14.2 eV from the Fermi level in hafnium (as given by the X-Ray Data Booklet), with HSE06 made to match r²SCAN on HfCl4 gas instead. ", "known_errors": "Our lab check was on OH, water and small molecules on oxides, half of them on TiO₂. r²SCAN missed 14 measured shifts between two lines of one element in one sample by 0.30 eV on average, or 11% of their mean size (HSE06 by 0.31 eV and PBEsol by 0.29 eV), and by 1.1 at most, and had the right sign in 14 of the 14 of 0.2 eV or more. It missed 4 distances between lines of unlike elements by 0.34 eV on average, or 0.16% (HSE06 by 0.26 eV and PBEsol by 0.53 eV), and by 0.5 at most. That met our own marks. It had no case like this one, with such a species on this sort of substrate, so these values' errors may be larger. A transition metal's own line in a compound is less sure: r²SCAN missed 6 measured shifts of Ti, Cr, Fe and Co between gases by 0.45 eV on average, or 18% (HSE06 by 0.30 eV). The scale of Hf is set in a metallic crystal, and carries over to other materials less well. On such scales r²SCAN's binding energies of gases were off from measurements by -0.1 to +0.1 eV for Sn, -1.2 to -0.3 eV for Ti, -1.1 to -0.3 eV for Cr, +0.3 to +0.4 eV for Fe and +0.2 to +0.9 eV for Co (at most 0.3%), and no other element was tested. A distance between such a line and another element's has that error too, and shifts between like compounds should be surer. On the molecules by which we chose the PAW files, r²SCAN's shifts differed on average from those of all-electron PySCF, whose whole core relaxes, by 0.03 eV for O (2%; 8 molecules; 0.05 eV in the final-state part alone), 0.05 eV for C (1%; 10 molecules; 0.03 eV in the final-state part alone) and 0.04 eV for Hf (2%; 3 molecules; 0.25 eV in the final-state part alone). In tests on a few insulators and semiconductors, a line moved by 0.03 eV on average and 0.16 at most with the holes twice as far apart, at the same coverage (21 holes, in PBEsol); by 0.03 eV on average and 0.10 at most with a thicker slab (9 holes, in PBEsol); by 0.01 eV on average and 0.08 at most with a finer k-mesh (15 holes, in PBEsol); by 0.03 eV on average and 0.13 at most with a cutoff of 600 eV and exact projectors (9 holes, in r²SCAN). Between our thin slabs of one compound, the distance of the substrate's own lines from each other varies by up to about 0.4 eV (0.7 in SrTiO₃). No shift of a surface species from a free molecule was checked against measurements, and such a one also has the error of the face's vacuum level. The lines are for this coverage, and include the field of the species in the other cells. In three PBEsol tests outside metals, a quarter of the coverage moved a line by 0.14 to 0.37 eV, or 14 to 27% of the species' change to the vacuum level. A line also depends on its structure: bonds 0.02 Å shorter moved one molecule's Hf 4f by 0.22 eV.", "substrate": {"about": "Its own lines are of a hole on one atom near the clean slab's middle, which is only 6 Å under its outermost atoms, moved by their initial-state shifts to the mean of that element's atoms there.", "binding_energy_eV": {"Hf 4f7/2": {"r²SCAN": 20.53, "HSE06": 20.5, "PBEsol": 20.19}, "O 1s": {"r²SCAN": 534.35, "HSE06": 534.35, "PBEsol": 534.51}}, "standard_deviation_of_those_atoms'_levels_in_r²SCAN_eV": {"Hf": 0.2, "O": 0.3}, "electronic_permittivity_in_the_slab's_middle_in_r²SCAN": 4.4, "change_of_the_vacuum_level_from_the_clean_face's_in_r²SCAN_eV": -0.17}, "lines": [{"line": "O 1s", "atom": "O1", "which_is": "O in iPrOH, bonded to H and C, and to Hf of the surface", "atoms_like_it_with_itself": 1, "bond_lengths_ang": {"H": [0.97], "C": [1.45], "surface Hf": [2.39]}, "height_over_the_clean_face's_outermost_heavy_atom_ang": -1.4, "binding_energy_eV": {"r²SCAN": 537.83, "HSE06": 537.84, "PBEsol": 537.78}, "shifts": [{"from": "the substrate's own line", "eV": {"r²SCAN": 3.48, "HSE06": 3.49, "PBEsol": 3.27}, "initial-state_part_in_r²SCAN_eV": 2.13, "final-state_part_in_r²SCAN_eV": 1.35}, {"from": "free iPrOH's O bonded to H and C", "eV": {"r²SCAN": -0.67, "HSE06": -0.65, "PBEsol": -0.78}, "initial-state_part_in_r²SCAN_eV": 1.12, "final-state_part_in_r²SCAN_eV": -1.79}], "in_r²SCAN": {"bader_charge_without_and_with_the_hole_e": [-1.21, -0.75], "species'_gain_of_bader_electrons_with_the_hole": 0.16, "correction_for_the_hole's_images_already_included_eV": 2.62}}, {"line": "C 1s", "atom": "C2", "which_is": "C in iPrOH, bonded to H, O and 2 C", "atoms_like_it_with_itself": 1, "bond_lengths_ang": {"H": [1.1], "O": [1.45], "C": [1.51, 1.51]}, "height_over_the_clean_face's_outermost_heavy_atom_ang": -1.1, "binding_energy_eV": {"r²SCAN": 291.36, "HSE06": 291.46, "PBEsol": 291.29}, "shifts": [{"from": "free iPrOH's C bonded to H, O and 2 C", "eV": {"r²SCAN": -0.89, "HSE06": -0.85, "PBEsol": -1.01}, "initial-state_part_in_r²SCAN_eV": 0.55, "final-state_part_in_r²SCAN_eV": -1.44}], "in_r²SCAN": {"bader_charge_without_and_with_the_hole_e": [0.47, -0.61], "species'_gain_of_bader_electrons_with_the_hole": 0.13, "correction_for_the_hole's_images_already_included_eV": 2.69}}, {"line": "C 1s", "atom": "C3", "which_is": "C in iPrOH, bonded to 3 H and C", "atoms_like_it_with_itself": 1, "bond_lengths_ang": {"H": [1.09, 1.09, 1.09], "C": [1.51]}, "height_over_the_clean_face's_outermost_heavy_atom_ang": -0.3, "binding_energy_eV": {"r²SCAN": 289.55, "HSE06": 289.57, "PBEsol": 289.48}, "shifts": [{"from": "free iPrOH's C bonded to 3 H and C", "eV": {"r²SCAN": -1.01, "HSE06": -0.99, "PBEsol": -1.11}, "initial-state_part_in_r²SCAN_eV": 0.19, "final-state_part_in_r²SCAN_eV": -1.2}], "in_r²SCAN": {"bader_charge_without_and_with_the_hole_e": [0.01, -1.11], "species'_gain_of_bader_electrons_with_the_hole": 0.09, "correction_for_the_hole's_images_already_included_eV": 2.81}}, {"line": "C 1s", "atom": "C4", "which_is": "C in iPrOH, bonded to 3 H and C", "atoms_like_it_with_itself": 1, "bond_lengths_ang": {"H": [1.09, 1.09, 1.09], "C": [1.51]}, "height_over_the_clean_face's_outermost_heavy_atom_ang": -0.3, "binding_energy_eV": {"r²SCAN": 289.88, "HSE06": 289.92, "PBEsol": 289.81}, "shifts": [{"from": "free iPrOH's C bonded to 3 H and C (the one at 290.73 eV in r²SCAN, 1.52 Å from its heavy neighbour)", "eV": {"r²SCAN": -0.85, "HSE06": -0.82, "PBEsol": -0.96}, "initial-state_part_in_r²SCAN_eV": 0.41, "final-state_part_in_r²SCAN_eV": -1.26}], "in_r²SCAN": {"bader_charge_without_and_with_the_hole_e": [0.0, -1.12], "species'_gain_of_bader_electrons_with_the_hole": 0.1, "correction_for_the_hole's_images_already_included_eV": 2.79}}, {"line": "Hf 4f7/2", "atom": "Hf5", "which_is": "surface Hf bonded to 6 O, and to O of the species", "atoms_like_it_with_itself": 1, "bond_lengths_ang": {"O": [2.01, 2.07, 2.07, 2.11, 2.24, 2.25], "species O": [2.39]}, "height_over_the_clean_face's_outermost_heavy_atom_ang": -3.2, "binding_energy_eV": {"r²SCAN": 20.8, "HSE06": 20.79, "PBEsol": 20.44}, "shifts": [{"from": "the substrate's own line", "eV": {"r²SCAN": 0.28, "HSE06": 0.3, "PBEsol": 0.25}, "initial-state_part_in_r²SCAN_eV": 0.18, "final-state_part_in_r²SCAN_eV": 0.1}], "in_r²SCAN": {"bader_charge_without_and_with_the_hole_e": [2.63, 2.78], "correction_for_the_hole's_images_already_included_eV": 2.38}}], "agreement_of_the_functionals": {"shifts_whose_sign_they_agree_on": 6, "shifts_whose_sign_they_disagree_on": 0, "their_mean_span": "0.14 eV, or 11% of the shifts' mean size"}, "clean_face's_top_atoms'_binding_energies_in_r²SCAN_eV": ["O bonded to H and 2 Hf, 2.6 Å deep: 535.39", "O bonded to H and 2 Hf, 1.3 Å deep: 536.52", "Hf bonded to 6 O, 3.3 Å deep: 20.79", "O bonded to H and Hf, 1.5 Å deep: 535.20", "Hf bonded to 7 O, 3.3 Å deep: 20.74", "O bonded to 3 Hf, 3.4 Å deep: 534.43", "O bonded to 4 Hf, 3.5 Å deep: 533.94", "O bonded to 4 Hf, 3.2 Å deep: 534.44"], "structure": {"about": "In Å, with z along the outward normal. The atoms with lines are numbered, and the rest of the species and the slab's nearest atoms follow.", "cell_ang": [[11.045, 0.0, 0.0], [-0.301, 10.819, 0.0], [0.0, 0.0, 24.0]], "atoms": ["O1 0.00 0.00 0.00", "C2 1.25 0.67 0.32", "C3 2.11 -0.29 1.11", "C4 0.93 1.95 1.07", "Hf5 -0.49 -1.44 -1.84", "H 1.63 -0.54 2.05", "H 2.28 -1.20 0.53", "H 3.07 0.18 1.31", "H 1.73 0.93 -0.63", "H 0.26 2.59 0.48", "H 0.45 1.72 2.03", "H 1.84 2.52 1.27", "H -0.64 0.68 -0.28", "O -1.45 -1.94 -3.53", "O 0.42 0.12 -2.86", "O 1.52 -1.90 -1.69", "O -1.88 0.31 -1.94", "O -2.04 -1.81 -0.46", "O -0.18 -3.65 -2.22", "O 2.54 1.57 -2.88", "H 4.29 2.60 0.52", "H -2.14 -2.75 -0.21", "O -0.14 3.08 -2.25", "O 4.95 1.99 0.17", "O -3.39 1.20 0.53", "Hf 2.35 -0.53 -3.11", "O 3.35 3.45 -1.26", "O 4.16 -0.36 -2.00", "H -5.67 -1.71 0.36", "Hf -3.53 -0.29 -1.00", "Hf 4.47 1.73 -1.93", "H -3.20 1.17 1.47", "Hf 1.79 3.56 -2.50", "Hf -0.95 1.53 -3.47", "Hf -0.76 -3.69 -4.31", "O 1.02 5.23 -1.45", "O -2.54 3.69 -1.22"]}, "run_times": ["the ground state of a slab in VASP, in PBEsol and then r²SCAN and then HSE06, with its answer to a field (117 atoms): 1,939 s on 16 vCPUs (AMD EPYC).", "a core hole of a slab in VASP, in PBEsol and then r²SCAN and then HSE06, 5 runs (117 atoms): 1,142 to 2,256 s each on 16 vCPUs (AMD EPYC, Intel Xeon)."]}